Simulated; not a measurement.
{"formula": "C32H20N4", "space_group": "P-1", "property": "Bader charges", "method": {"name": "r²SCAN+rVV10, with Bader's analysis of the density", "program": "our DFT code", "known_error": "In our tests on over 100 crystals, our DFT code's and VASP's mean charges of an element differed by 0.01 e in the median, and by about 0.3 e at most, in perchlorates, where our DFT code's match a calculation with all the electrons."}, "notes": ["Sites are numbered by element in the order of the structure's list, and are given only where an element's atoms differ by 0.05 e or more.", "A Bader charge is not an oxidation state: in a salt it's usually smaller, and in an alloy it also counts how the atoms share the space.", "Our own script averages the atoms' charges, and gives any maximum of the density on a bond between two like atoms of a non-metal or metalloid to those atoms."], "caution": "The crystal's structure or ground state is in some doubt; see the notes after the results.", "structure": {"cell": {"a": 5.939, "b": 9.423, "c": 10.474, "alpha": 96.14, "beta": 99.18, "gamma": 101.2}, "sites": [["C", "2i", 0.0259, 0.3039, 0.1325], ["C", "2i", 0.0582, 0.0733, 0.0085], ["C", "2i", 0.0787, 0.4626, 0.8419], ["C", "2i", 0.1521, 0.603, 0.213], ["C", "2i", 0.1424, 0.6119, 0.8833], ["C", "2i", 0.2128, 0.9489, 0.8642], ["C", "2i", 0.2279, 0.0888, 0.9292], ["C", "2i", 0.2411, 0.8, 0.6566], ["C", "2i", 0.2578, 0.3688, 0.1853], ["C", "2i", 0.2848, 0.1768, 0.536], ["C", "2i", 0.3207, 0.5189, 0.2253], ["C", "2i", 0.3106, 0.0334, 0.3315], ["C", "2i", 0.3387, 0.9114, 0.7624], ["C", "2i", 0.3645, 0.7709, 0.5593], ["C", "2i", 0.4098, 0.1467, 0.4352], ["C", "2i", 0.4357, 0.006, 0.2347], ["H", "2i", 0.0651, 0.7374, 0.6486], ["H", "2i", 0.1369, 0.9686, 0.3278], ["H", "2i", 0.1989, 0.7194, 0.2469], ["H", "2i", 0.2085, 0.3963, 0.8523], ["H", "2i", 0.2853, 0.6859, 0.4778], ["H", "2i", 0.3212, 0.6642, 0.9271], ["H", "2i", 0.3407, 0.1864, 0.9121], ["H", "2i", 0.3852, 0.3009, 0.1988], ["H", "2i", 0.3574, 0.9207, 0.1532], ["H", "2i", 0.5003, 0.5695, 0.2691], ["N", "2i", 0.0376, 0.8498, 0.9034], ["N", "2i", 0.1849, 0.2036, 0.6188]], "relaxed_in": "r²SCAN+rVV10", "starting_structure": "a measured one from the Crystallography Open Database"}, "values": {"mean_charges_e": {"C": 0.12, "H": 0.07, "N": -1.32}, "charges_of_unlike_sites_e": {"C1": 0.35, "C2": 0.41, "C3": -0.01, "C4": -0.04, "C5": -0.01, "C6": 0.37, "C7": 0.01, "C8": -0.02, "C9": -0.03, "C10": 0.91, "C11": -0.05, "C12": -0.02, "C13": 0.01, "C14": -0.01, "C15": 0.08, "C16": -0.02, "H1": 0.07, "H2": 0.11, "H3": 0.06, "H4": 0.06, "H5": 0.08, "H6": 0.05, "H7": 0.07, "H8": 0.07, "H9": 0.06, "H10": 0.07, "N1": -1.35, "N2": -1.29}, "mean_basin_volumes_Å3": {"C": 10.6, "H": 6.4, "N": 16.8}}, "ground_state": {"method": "r²SCAN+rVV10", "program": "our DFT code", "energy_above_hull_meV_per_atom": 232, "magnetic_order": "none"}, "notes_on_the_results": {"notes": ["The basins leave out 5% of the cell, where the density is under 0.001 electrons per bohr³.", "The remaining notes are on the crystal's structure and ground state.", "In our tests on crystals of molecules, so narrow a gap in r²SCAN+rVV10 was typically 25 to 40% narrower than HSE06's, which may itself be too narrow."]}, "run_times": {"this_property": ["Our DFT code, r²SCAN+rVV10 single point with Bader charges (56 atoms, 72 k-points): 41 s on 16 vCPUs (Intel Xeon)."]}}